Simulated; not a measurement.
{"formula": "SrCa2Se3", "space_group": "Immm", "property": "electronic permittivity and Born charges", "method": {"name": "HSE06 perturbation theory, with the ions held, on the structure from r²SCAN+rVV10", "program": "dft", "known_error": "In our tests of HSE06 on 19 crystals without moments, the electronic permittivity was typically 2% from the measured one, and at worst 35% too low."}, "notes": ["The indices and the reflectance, at normal incidence, hold well below the gap and above the vibrations, and the polarisability is by Clausius and Mossotti's relation. A single permittivity is a mean over directions, and the single index and the reflectance follow from the mean electronic permittivity. The principal indices are listed lowest first, and the birefringence is their spread.", "Tensors have x along a and y in the plane of a and b, and a Born tensor is that of the atom at its site's listed position, with a row for each direction of the field. An element's sites are numbered in the structure's order.", "The structure's stability wasn't tested in HSE06.", "The remaining notes are on the crystal's structure and ground state.", "The gap in r²SCAN+rVV10 is typically 20 to 30% too narrow, by our tests."], "caution": "Some of these results are doubtful; see the notes after them.", "values": {"electronic_permittivity": 4.89, "refractive_index": 2.21, "principal_refractive_indices": [2.21, 2.211, 2.211], "birefringence": 0.001, "reflectance_below_the_gap": 0.142, "electronic_polarisability_Å3_per_formula_unit": 22.1, "electronic_permittivity_tensor": [[4.88, 0, 0], [0, 4.89, 0], [0, 0, 4.89]], "born_charges_e": [{"site": "Sr", "mean": 2.34, "tensor": [[2.28, 0, 0], [0, 2.33, 0], [0, 0, 2.42]]}, {"site": "Ca", "mean": 2.32, "tensor": [[2.36, 0, 0], [0, 2.32, 0], [0, 0, 2.29]]}, {"site": "Se1", "mean": -2.34, "tensor": [[-2.38, 0, 0], [0, -2.29, 0], [0, 0, -2.35]]}, {"site": "Se2", "mean": -2.32, "tensor": [[-2.31, 0, 0], [0, -2.34, 0], [0, 0, -2.32]]}]}, "structure": {"cell": {"a": 4.253, "b": 6.04, "c": 12.774}, "sites": [["Sr", "2a", 0, 0, 0], ["Ca", "4i", 0, 0, 0.3337], ["Se", "2d", 0.5, 0, 0.5], ["Se", "4j", 0.5, 0, 0.174]], "relaxed_in": "r²SCAN+rVV10", "starting_structure": "a calculated one from the Alexandria database"}, "ground_state": {"method": "r²SCAN+rVV10", "program": "dft", "energy_above_hull_meV_per_atom": 15, "magnetic_order": "none"}, "notes_on_the_results": {"notes": ["Those differ slightly, which adds to the error of any difference between the runs, and can by itself fail a check.", "The field's first k-mesh was too coarse, so HSE06's response is from a finer one.", "The remaining notes are on the crystal's structure and ground state.", "Another structure of this formula, one from OQMD in space group P-3m1, lies 5 meV per atom below the crystal."]}, "run_times": {"this_property": ["HSE06 single point (6 atoms, 16 k-points): 6 s on 16 vCPUs (AMD EPYC).", "HSE06 DFPT permittivity and Born charges with their ground state (6 atoms, 16 k-points): 2.6 min on 16 vCPUs (AMD EPYC).", "HSE06 DFPT permittivity and Born charges with their ground state (6 atoms, 72 k-points, further k-points of its own for the field's response): 37 s on 16 vCPUs (AMD EPYC).", "Together these used 53 vCPU-minutes."]}}